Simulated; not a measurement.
{"formula": "Ag2HgGeSe4", "space_group": "I-42m", "property": "Bader charges", "method": {"name": "r²SCAN+rVV10, with Bader's analysis of the density", "program": "our DFT code", "known_error": "In our tests on over 100 crystals, our DFT code's and VASP's mean charges of an element differed by 0.01 e in the median, and by about 0.3 e at most, in perchlorates, where our DFT code's match a calculation with all the electrons."}, "notes": ["A Bader charge is not an oxidation state: in a salt it's usually smaller, and in an alloy it also counts how the atoms share the space.", "Our own script averages the atoms' charges, and gives any maximum of the density on a bond between two like atoms of a non-metal or metalloid to those atoms.", "Electrons between the atoms, as in an electride, count as an atom's unless the density has a maximum there.", "The values leave out spin–orbit coupling.", "The remaining notes are on the crystal's structure and ground state.", "r²SCAN+rVV10 puts Cu's and Ag's filled d levels too high, so such a compound's gap is typically 0.6 to 1.1 eV too narrow, and can close."], "values": {"mean_charges_e": {"Ag": 0.33, "Hg": 0.45, "Ge": 1.03, "Se": -0.53}, "mean_basin_volumes_Å3": {"Ag": 23.3, "Hg": 27.1, "Ge": 16.3, "Se": 29.7}}, "structure": {"cell": {"a": 5.889, "c": 12.052}, "sites": [["Ag", "4d", 0, 0.5, 0.25], ["Hg", "2a", 0, 0, 0], ["Ge", "2b", 0, 0, 0.5], ["Se", "8i", 0.2273, 0.2273, 0.38]], "relaxed_in": "r²SCAN+rVV10", "starting_structure": "a calculated one, made by putting other elements into a structure from the Materials Project or the Crystallography Open Database and relaxing it with the learned potential PET-OMat"}, "ground_state": {"method": "r²SCAN+rVV10", "program": "our DFT code", "energy_above_hull_meV_per_atom": 23, "magnetic_order": "none"}, "run_times": {"this_property": ["Our DFT code, r²SCAN+rVV10 single point with Bader charges (8 atoms, 400 k-points): 32 s on 4 vCPUs (AMD EPYC)."]}}